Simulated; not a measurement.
{"formula": "NiMn2Se4", "space_group": "C2/m", "property": "electric field gradients and quadrupole couplings", "method": {"name": "r²SCAN", "program": "our DFT code", "known_error": "In our tests on 74 crystals, none a known magnet or with a U, 83 quadrupole couplings lay typically 10% from the measured ones, but small ones can be far off, and in four salts with nearly degenerate d orbitals Fe's Mössbauer splittings were mostly 1.6 to 3 times too large."}, "notes": ["The gradients are for atoms at rest. Vzz is the tensor's principal value of largest size. A coupling is the size of eQVzz/h, for the isotope's tabulated quadrupole moment Q (Stone, IAEA, INDC(NDS)-0833, 2021). A site's number counts its element's sites in the structure's order.", "The gradient at Ni is less sure than the known error says. In our repeats of gradients over 0.3 × 10²¹ V/m² that passed our other checks, our DFT code's and VASP's sizes differed by over a quarter at 17 of 48 sites of Ni and 12 of 44 of Ir, against 4% of all others.", "The gradients are those of the magnetic state, whose order, uneven filling of the orbitals or slight distortion can give a site a gradient or an asymmetry that the structure's symmetry forbids. Where it makes a site's atoms differ, the largest is given. An NQR line leaves out the hyperfine field of that order, which would split it.", "The remaining notes are on the crystal's structure and ground state.", "Without a U, r²SCAN can turn an insulating sulfide or selenide with moments into a metal, as r²SCAN did GaV₄S₈ in our tests, though most such metals had no gap in HSE06 either.", "r²SCAN can give a metal moments that are too large, or that the real one lacks, and can choose the wrong order."], "caution": "Some of these results are doubtful; see the notes after them.", "values": {"sites": {"Ni": {"Vzz_1e21_V_per_m2": -0.88, "asymmetry": 0.49, "isotope": "61Ni", "quadrupole_coupling_size_MHz": 3.45, "highest_NQR_line_MHz": 1.79}, "Mn": {"Vzz_1e21_V_per_m2": -0.26, "asymmetry": 0.59, "Vzz_axis": "at 60° to its shortest bond (to Se)", "isotope": "55Mn", "quadrupole_coupling_size_MHz": 2.05, "highest_NQR_line_MHz": 0.58}, "Se1": {"Vzz_1e21_V_per_m2": -2.36, "asymmetry": 0.94}, "Se2": {"Vzz_1e21_V_per_m2": 4.34, "asymmetry": 0.65}}}, "structure": {"cell": {"a": 12.894, "b": 3.668, "c": 6.366, "beta": 117.73}, "sites": [["Ni", "2a", 0, 0, 0], ["Mn", "4i", 0.2603, 0, 0.2777], ["Se", "4i", 0.1146, 0, 0.4474], ["Se", "4i", 0.3709, 0, 0.0267]], "relaxed_in": "r²SCAN", "starting_structure": "a calculated one from the Alexandria database"}, "ground_state": {"method": "r²SCAN", "program": "our DFT code", "energy_above_hull_meV_per_atom": 33, "magnetic_order": "ferrimagnetic"}, "notes_on_the_results": {"notes": ["By Löwdin's projections, Mn's d orbitals hold 5.42 electrons, and dxy + dx²−y² − (dxz + dyz)/2 − dz² is 0.00, with z along the axis of Vzz. These counts move charge from anions to cations, so they compare only between sites with like neighbours, and to about 0.03 electron. A positive imbalance makes Vzz more positive, but uneven p orbitals, which aren't counted, often outweigh it.", "At Ni, Se1 and Se2, a coarser mesh of k-points may change the gradient by up to a quarter, or by 0.04 × 10²¹ V/m² where it is small.", "Where the asymmetry is near 1, Vzz's sign and axis say little.", "The remaining notes are on the crystal's structure and ground state.", "Another structure of this formula, one from Alexandria in space group Fd-3m, lies 18 meV per atom below the crystal."]}, "run_times": {"this_property": ["Our DFT code, r²SCAN single point with electric field gradients, 2 runs (7 atoms, spin-polarised): 2.1 min (1,500 k-points) and 2.5 min (3,072 k-points) on 16 vCPUs.", "Our DFT code, r²SCAN single point (7 atoms, 784 k-points, spin-polarised): 94 s on 16 vCPUs (Intel Xeon).", "Together these used 99 vCPU-minutes."]}}